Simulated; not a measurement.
{"formula": "CuP10", "space_group": "P-1", "property": "one free layer's structure and bands, and the energy to peel it off the crystal", "method": {"name": "r²SCAN+rVV10, with HSE06 for the gap that is marked so", "program": "dft", "known_error": "In our tests its exfoliation energies lay within the wide scatter of measurements for three crystals and 35% under the one measurement for a fourth, the gaps of 11 monolayers were on average a fifth narrower than tunnelling spectra give on a substrate (which itself narrows them), and the ionisation energies of three dichalcogenides were within 0.15 eV of the usual values on a substrate, so that with the narrow gaps their affinities came out 0.4 to 0.6 eV too large, while wide-gap BN's ionisation energy was 1.5 eV too small. Those tests were all without HSE06."}, "notes": ["X lies along the layer's a, and Y along its b.", "Here k is in the reciprocal vectors of the layer's cell.", "The layer's values leave out spin–orbit coupling.", "The layer was relaxed with about 14 Å of vacuum between its images, keeping its symmetry, and wasn't tested for distortions or unstable vibrations. Its cell is converged to about 0.3% by its stress, with any steps made between relaxations in fixed cells.", "The space group and the ground state are the bulk crystal's, as are the sizes of the errors in the later notes, though their warnings about the method hold for the layer too.", "The remaining notes are on the crystal's structure and ground state.", "The gap in r²SCAN+rVV10 is typically 20 to 30% too narrow, by our tests."], "caution": "Some of these results are doubtful; see the notes after them.", "values": {"exfoliation_energy_meV_per_Å2": 19.3, "exfoliation_energy_meV_per_atom": 41, "layer_band_gap_eV": 1.41, "layer_gap_is_direct": null, "layer_least_direct_gap_eV": 1.47, "layer_least_direct_gap_at": "a point near k = (0.25, 0.5)", "layer_band_gap_hse06_eV": 1.97, "layer_ionisation_energy_eV": 5.33, "layer_electron_affinity_eV": 3.92, "layer_magnetic_order": "none", "layer_thickness_between_outermost_nuclei_Å": 7.68, "layer_strain_when_freed_percent": {"least": -0.6, "greatest": 0.6}, "layer_spacing_in_the_crystal_Å": 9.58, "shortest_contact_between_layers_Å": 3.16}, "structure": {"free_layer": {"layer_group_in_its_standard_setting": "p2_1/m11", "cell": {"a": 7.136, "b": 13.018, "gamma": 90.0}, "columns": ["element", "x", "y", "height_Å"], "atoms": [["Cu", 0.75, 0.427, -0.832], ["Cu", 0.75, 0.7171, -0.721], ["Cu", 0.25, 0.2829, 0.721], ["Cu", 0.25, 0.573, 0.832], ["P", 0.0873, 0.0713, -3.84], ["P", 0.4127, 0.0713, -3.84], ["P", 0.0912, 0.3256, -3.474], ["P", 0.4088, 0.3256, -3.474], ["P", 0.0909, 0.821, -3.377], ["P", 0.4091, 0.821, -3.377], ["P", 0.0922, 0.5757, -3.18], ["P", 0.4078, 0.5757, -3.18], ["P", 0.0135, 0.1877, -2.346], ["P", 0.4865, 0.1877, -2.346], ["P", 0.0161, 0.9597, -2.272], ["P", 0.4839, 0.9597, -2.272], ["P", 0.0248, 0.4405, -1.906], ["P", 0.4752, 0.4405, -1.906], ["P", 0.0285, 0.7071, -1.791], ["P", 0.4715, 0.7071, -1.791], ["P", 0.25, 0.1625, -0.93], ["P", 0.25, 0.9853, -0.82], ["P", 0.25, 0.431, -0.466], ["P", 0.25, 0.7239, -0.342], ["P", 0.75, 0.2761, 0.342], ["P", 0.75, 0.569, 0.466], ["P", 0.75, 0.0147, 0.82], ["P", 0.75, 0.8375, 0.93], ["P", 0.5285, 0.2929, 1.791], ["P", 0.9715, 0.2929, 1.791], ["P", 0.5248, 0.5595, 1.906], ["P", 0.9752, 0.5595, 1.906], ["P", 0.5161, 0.0402, 2.272], ["P", 0.9839, 0.0402, 2.272], ["P", 0.5135, 0.8123, 2.346], ["P", 0.9865, 0.8123, 2.346], ["P", 0.5922, 0.4243, 3.18], ["P", 0.9078, 0.4243, 3.18], ["P", 0.5909, 0.179, 3.377], ["P", 0.9091, 0.179, 3.377], ["P", 0.5912, 0.6744, 3.474], ["P", 0.9088, 0.6744, 3.474], ["P", 0.5873, 0.9287, 3.84], ["P", 0.9127, 0.9287, 3.84]], "relaxed_in": "r²SCAN+rVV10"}, "bulk_crystal": {"cell": {"a": 7.114, "b": 11.495, "c": 11.83, "alpha": 68.08, "beta": 83.5, "gamma": 84.02}, "sites": [["Cu", "2i", 0.2294, 0.1176, 0.468], ["Cu", "2i", 0.2262, 0.823, 0.7524], ["P", "2i", 0.0542, 0.3203, 0.9201], ["P", "2i", 0.0547, 0.5482, 0.6916], ["P", "2i", 0.0619, 0.8305, 0.462], ["P", "2i", 0.0672, 0.1018, 0.2005], ["P", "2i", 0.1626, 0.8968, 0.2638], ["P", "2i", 0.1672, 0.6307, 0.5004], ["P", "2i", 0.1725, 0.1276, 0.0086], ["P", "2i", 0.1848, 0.355, 0.7338], ["P", "2i", 0.2258, 0.4393, 0.9776], ["P", "2i", 0.2491, 0.2044, 0.259], ["P", "2i", 0.2504, 0.9054, 0.5453], ["P", "2i", 0.239, 0.6117, 0.795], ["P", "2i", 0.4796, 0.4271, 0.2918], ["P", "2i", 0.4892, 0.6497, 0.0567], ["P", "2i", 0.4766, 0.9063, 0.2677], ["P", "2i", 0.4881, 0.1594, 0.5327], ["P", "2i", 0.4794, 0.6381, 0.5127], ["P", "2i", 0.4849, 0.1471, 0.0131], ["P", "2i", 0.4925, 0.8862, 0.7923], ["P", "2i", 0.5002, 0.6278, 0.2487]], "relaxed_in": "r²SCAN+rVV10", "starting_structure": "a calculated one from the Materials Project"}}, "ground_state": {"method": "r²SCAN+rVV10", "program": "dft", "energy_above_hull_meV_per_atom": 0, "magnetic_order": "none"}, "notes_on_the_results": {"notes": ["The layer's gap comes out indirect, with its valence top at Y and its conduction bottom at a point near k = (0.34, 0.39), but by under 0.1 eV, too little for the method to settle.", "In HSE06, by the DFT code, at the same positions and without spin–orbit coupling, the layer's gap is 1.97 eV, direct or nearly so. The crystal's gap in HSE06 is 1.67 eV.", "The shortest contact between the crystal's layers is P–P, which may be partly a chemical bond, unlike those in the van der Waals crystals of our tests."]}, "run_times": {"this_property": ["r²SCAN+rVV10 single point, 18 runs (44 atoms): from 13 s to 25 s (both of those: 24 k-points) on 16 vCPUs (AMD EPYC), summing to 4.8 min.", "r²SCAN+rVV10 relaxation in a fixed cell, 5 runs (44 atoms, 8 k-points, cell with vacuum): from 22 s (5 steps) to 44 s (6 steps) on 16 vCPUs (AMD EPYC), summing to 2.8 min.", "r²SCAN+rVV10 single point with band energies, 6 runs (44 atoms, 8 k-points, cell with vacuum): from 39 s (bands at 17 k-points) to 98 s (bands at 43 k-points) on 16 vCPUs (AMD EPYC), summing to 5.5 min.", "HSE06 single point with band energies, 2 runs (44 atoms): 48 s (8 k-points, bands at 5 k-points) and 74 s (4 k-points, bands at 2 k-points, cell with vacuum) on 32 vCPUs (AMD EPYC).", "Together these used 4.6 vCPU-hours."]}}